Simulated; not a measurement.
{"material": "amorphous SiO₂/largely crystalline HfO₂ with an oxide layer of 50% Hg and 50% Sn", "family": "dipole layers between amorphous silica and largely crystalline hafnia", "design": {"dopant": "Hg", "codopant": "Sn", "share": 50}, "added_cations_1e14_per_cm2": {"Hg": 3.63, "Sn": 3.63}, "method": "Learned potentials made this structure. NEP89 quenched the two films, and PET-MAD relaxed them, and then, with every mass set to 25 u, melted the middle of the stack at 5000 K, held it at 3200 K for 4.5 ps, cooled it to 1400 K in 9 ps and then to 100 K, and relaxed it. r²SCAN at 500 eV (PAW, Γ point, dipole correction) then relaxed it for up to 12 steps, towards 0.12 eV/Å. Atoms tagged 0 stayed where the potentials put them, and those tagged 2 moved as one body. The undoped stacks' and crystalline oxides' values were calculated beforehand in the DFT code, with the same PAW files. A threshold shift is the vacuum step of a blank, which is the same stack with a layer of HfO₂, less this stack's.", "check_against_measurements": "This method missed its check: for six elements, differences between mean shifts were 0.32 V off, where 0.25 was allowed and predicting no change gives 0.44. That supports a large change's direction, and not its size. The other quantities are unchecked. No measured shift was compared for Hg. No measured shift was compared for Sn.", "limits": "There is no silicon channel, gate metal or fixed charge, and the layer was put at the interface by hand. The potentials have no explicit long-range electrostatics. PET-MAD's energies favour large dipoles more than r²SCAN's do, so it probably exaggerates differences between layers. The slab's free faces can set its gap. The melt's height is fixed by an assumed volume for each oxide, which the added thickness mostly repeats.", "note": "This is one small glass. Its step scatters from glass to glass by 0.6 to 1.2 V, depending on the layer, so only the mean of many is a prediction. A state's shares are as the DFT code divides it among the atoms, and another division would give other shares.", "zero_of_the_shifts": "The blank only adds HfO₂ to HfO₂, which should shift nothing, yet its vacuum step lies 0.26 ± 0.05 V from that of the stack with no layer, for an unknown cause. So the zero of these shifts is unsure by about that much, and those from the blank were mostly more negative than the measured ones.", "threshold_shift_of_all_cells_V": {"mean": -0.387, "standard_error": 0.074, "cells": 104, "mean_from_the_stack_with_no_layer": -0.126}, "r2SCAN": {"vacuum_step_hafnia_less_silica_eV": -1.503, "slab_gap_eV": 2.107, "highest_filled_state_shares": {"O": 0.96, "Si": 0.0, "Hf": 0.04, "Sn": 0.0, "Hg": 0.0}, "lowest_empty_state_shares": {"O": 0.53, "Si": 0.02, "Hf": 0.02, "Sn": 0.11, "Hg": 0.32}, "threshold_shift_V": -0.274, "largest_force_left_eV_per_angstrom": 0.334, "dopants": {"Hg": {"effective_coordination_number": 2.78, "oxygen_bond_angstrom": 2.125, "share_of_its_oxygens_on_Si": 0.6, "share_of_its_oxygens_on_Hf": 0.5}, "Sn": {"effective_coordination_number": 4.41, "oxygen_bond_angstrom": 1.995, "share_of_its_oxygens_on_Si": 0.33, "share_of_its_oxygens_on_Hf": 0.53}}, "Si_O_Si_bridges": 41, "oxygens_on_one_Si": 14, "O_O_bonds": 0}, "structure_from_the_learned_potentials": {"cell_angstrom": [10.5, 10.5, 30.0], "elements": "O O Si O Si Si Si O O O O Si O O O O O O O Si O Si O Si O Si Si O O Si O Si O O O O O Si O O Si O Si Si O O Si O O O O Si Si O O O Si O Si O O O O O O O O Si O Si Si O O O O O Hf O O Hf Hf Hf O O Hf O O O O O Hf O O Hf Hf Hf Hf O O O O O Hf O Hf O O O Hf O O O O O O O Hf Hf Hf Hf Hf O Hf Hf O O O O O O Hf O O Hf O O O Hf O O Hf O O O Sn O Hg Hg O Hg O O O O O Sn Sn Hg Sn O O O O O", "tags": "10101110010010010110101010010010010000111011101000000100111001110110001011212111111121122221121212111121122121122222111111212111111121111221111111111111111111111111", "positions_angstrom": [[3.569, 1.371, 10.179], [4.858, 1.587, 7.818], [5.025, 6.897, 9.695], [4.294, 5.002, 6.896], [1.094, 5.809, 13.428], [4.032, 1.913, 11.637], [0.482, 9.905, 13.515], [9.667, 4.363, 6.3], [8.791, 8.791, 8.444], [2.472, 5.65, 12.605], [9.619, 6.216, 7.964], [8.195, 3.984, 6.921], [4.404, 6.007, 10.903], [8.882, 0.385, 5.349], [7.023, 5.058, 6.565], [10.085, 3.367, 10.42], [2.601, 3.229, 6.084], [5.415, 2.461, 14.33], [7.651, 2.374, 10.934], [2.325, 1.642, 6.185], [10.308, 9.622, 14.96], [7.65, 1.052, 6.195], [2.998, 1.161, 12.571], [9.894, 7.629, 8.7], [5.515, 1.423, 11.884], [5.708, 5.776, 7.153], [1.197, 8.036, 6.424], [10.177, 9.307, 12.241], [0.794, 8.129, 8.022], [0.125, 5.529, 6.87], [5.91, 8.069, 10.364], [8.999, 10.402, 8.449], [2.305, 1.253, 7.788], [1.226, 3.116, 17.907], [0.942, 1.291, 5.442], [7.701, 0.554, 7.747], [5.988, 5.991, 8.74], [3.509, 1.893, 8.695], [7.25, 10.122, 11.264], [4.939, 5.226, 13.444], [3.92, 5.083, 12.133], [0.524, 9.231, 5.572], [6.805, 8.599, 11.61], [2.589, 2.623, 17.168], [2.252, 8.785, 16.276], [8.339, 3.732, 8.518], [2.466, 8.098, 14.827], [3.242, 3.494, 8.704], [4.696, 9.592, 7.261], [5.389, 7.23, 6.491], [7.774, 2.646, 6.142], [4.857, 0.524, 6.56], [4.173, 8.086, 7.169], [10.228, 7.486, 10.254], [3.883, 7.493, 8.662], [3.593, 0.827, 5.576], [8.792, 2.642, 9.769], [1.936, 9.094, 13.646], [9.758, 7.821, 11.743], [1.544, 5.079, 7.53], [6.196, 0.616, 5.661], [0.354, 4.408, 13.636], [3.875, 3.536, 11.729], [8.153, 7.684, 11.759], [0.556, 6.672, 5.803], [9.218, 1.01, 9.628], [4.004, 7.707, 14.778], [10.387, 0.167, 5.929], [2.803, 8.039, 6.308], [2.924, 4.26, 7.299], [7.083, 1.143, 11.873], [10.269, 0.291, 7.539], [4.948, 2.735, 21.122], [8.377, 0.999, 21.778], [6.01, 4.548, 22.827], [4.584, 10.115, 18.226], [1.735, 6.294, 23.804], [4.978, 6.307, 21.389], [1.781, 9.824, 18.464], [1.529, 6.285, 20.087], [3.414, 8.503, 18.126], [9.594, 3.214, 17.009], [0.305, 1.361, 20.428], [8.457, 8.012, 21.805], [9.42, 1.045, 23.582], [8.206, 4.774, 17.838], [7.752, 7.954, 18.033], [6.008, 1.047, 22.835], [8.206, 2.795, 23.929], [3.064, 8.046, 23.766], [6.898, 6.3, 22.209], [9.844, 1.192, 16.936], [0.458, 8.088, 20.512], [1.735, 9.791, 23.808], [4.008, 8.042, 21.924], [6.898, 2.796, 22.21], [1.805, 2.867, 19.975], [8.204, 6.29, 23.924], [7.545, 6.29, 20.073], [10.064, 6.299, 19.006], [0.436, 4.458, 20.421], [2.921, 4.636, 20.119], [9.422, 4.546, 23.569], [3.602, 2.556, 18.435], [6.617, 6.117, 18.052], [3.06, 1.043, 23.755], [10.483, 2.788, 22.866], [7.683, 6.767, 14.571], [6.898, 9.797, 22.212], [8.423, 4.611, 21.843], [2.486, 6.329, 21.959], [8.203, 9.791, 23.935], [10.482, 6.293, 22.868], [10.482, 9.791, 22.877], [6.007, 8.047, 22.836], [0.695, 4.541, 24.642], [3.969, 4.579, 21.88], [3.95, 1.012, 21.913], [6.461, 9.634, 18.159], [8.949, 4.626, 19.83], [5.65, 2.711, 18.898], [6.973, 10.274, 16.168], [9.42, 8.046, 23.578], [8.972, 8.063, 19.751], [3.062, 4.547, 23.754], [8.342, 3.009, 15.433], [9.732, 9.93, 19.123], [2.458, 9.724, 21.977], [5.964, 2.664, 16.862], [5.56, 4.646, 18.789], [0.497, 10.115, 16.929], [4.939, 9.801, 21.403], [0.694, 1.046, 24.651], [8.751, 1.111, 19.756], [3.115, 7.974, 20.04], [10.453, 4.87, 16.245], [5.255, 7.678, 17.93], [1.734, 2.792, 23.802], [0.694, 8.04, 24.649], [7.351, 9.548, 20.135], [1.214, 10.06, 20.324], [2.12, 6.634, 18.106], [7.341, 2.989, 20.255], [2.536, 2.86, 21.978], [6.999, 1.556, 15.2], [5.986, 8.413, 12.995], [8.874, 5.006, 14.281], [0.201, 2.241, 11.955], [2.21, 1.176, 16.462], [2.872, 1.232, 14.53], [5.749, 5.689, 16.028], [0.559, 1.002, 13.473], [3.119, 3.642, 16.005], [0.006, 6.787, 12.72], [7.704, 1.072, 13.372], [0.462, 6.518, 17.062], [5.025, 3.914, 15.578], [8.333, 8.655, 15.413], [5.704, 6.906, 14.267], [10.127, 8.258, 17.06], [9.391, 2.843, 18.952], [2.781, 1.016, 20.28], [1.503, 6.709, 14.824], [7.018, 1.079, 18.619]]}, "structure_after_r2SCAN": {"cell_angstrom": [10.5, 10.5, 30.0], "elements": "O O Si O Si Si Si O O O O Si O O O O O O O Si O Si O Si O Si Si O O Si O Si O O O O O Si O O Si O Si Si O O Si O O O O Si Si O O O Si O Si O O O O O O O O Si O Si Si O O O O O Hf O O Hf Hf Hf O O Hf O O O O O Hf O O Hf Hf Hf Hf O O O O O Hf O Hf O O O Hf O O O O O O O Hf Hf Hf Hf Hf O Hf Hf O O O O O O Hf O O Hf O O O Hf O O Hf O O O Sn O Hg Hg O Hg O O O O O Sn Sn Hg Sn O O O O O", "tags": "10101110010010010110101010010010010000111011101000000100111001110110001011212111111121122221121212111121122121122222111111212111111121111221111111111111111111111111", "positions_angstrom": [[3.491, 1.429, 10.215], [4.858, 1.587, 7.818], [5.012, 6.897, 9.691], [4.294, 5.002, 6.896], [0.916, 6.071, 13.338], [3.96, 2.056, 11.651], [0.341, 10.16, 13.352], [9.667, 4.363, 6.3], [8.791, 8.791, 8.444], [2.13, 5.804, 12.298], [9.619, 6.216, 7.964], [8.195, 3.984, 6.921], [4.343, 6.009, 10.875], [8.882, 0.385, 5.349], [7.023, 5.058, 6.565], [10.196, 3.441, 10.225], [2.601, 3.229, 6.084], [5.026, 2.795, 14.293], [7.865, 2.471, 11.046], [2.325, 1.642, 6.185], [9.948, 9.93, 14.687], [7.65, 1.052, 6.195], [3.307, 1.039, 12.695], [9.894, 7.629, 8.7], [5.545, 2.046, 11.661], [5.708, 5.776, 7.153], [1.197, 8.036, 6.424], [10.143, 9.635, 11.977], [0.794, 8.129, 8.022], [0.125, 5.529, 6.87], [5.874, 8.103, 10.331], [8.999, 10.402, 8.449], [2.305, 1.253, 7.788], [0.628, 3.388, 17.824], [0.942, 1.291, 5.442], [7.701, 0.554, 7.747], [5.988, 5.991, 8.74], [3.509, 1.893, 8.695], [6.951, 10.351, 11.276], [4.479, 5.463, 13.486], [3.621, 5.2, 12.074], [0.524, 9.231, 5.572], [6.632, 8.788, 11.589], [2.029, 2.932, 17.122], [1.813, 9.016, 16.222], [8.339, 3.732, 8.518], [2.241, 8.322, 14.813], [3.242, 3.494, 8.704], [4.696, 9.592, 7.261], [5.389, 7.23, 6.491], [7.774, 2.646, 6.142], [4.857, 0.524, 6.56], [4.173, 8.086, 7.169], [10.132, 7.509, 10.273], [3.883, 7.493, 8.662], [3.593, 0.827, 5.576], [8.855, 2.67, 9.746], [1.719, 9.302, 13.619], [9.66, 8.108, 11.683], [1.544, 5.079, 7.53], [6.196, 0.616, 5.661], [0.016, 4.751, 13.565], [3.469, 3.622, 11.806], [8.06, 8.017, 11.799], [0.556, 6.672, 5.803], [9.206, 1.024, 9.619], [3.836, 8.222, 14.84], [10.387, 0.167, 5.929], [2.803, 8.039, 6.308], [2.924, 4.26, 7.299], [6.971, 1.379, 11.891], [10.269, 0.291, 7.539], [4.182, 3.072, 21.161], [7.556, 1.327, 21.838], [5.188, 4.882, 22.884], [3.87, 10.414, 18.224], [0.913, 6.628, 23.861], [4.169, 6.642, 21.452], [0.973, 10.091, 18.414], [0.764, 6.65, 20.155], [2.712, 8.8, 18.18], [9.071, 3.563, 16.971], [-0.438, 1.763, 20.429], [7.61, 8.343, 21.898], [8.598, 1.38, 23.639], [7.607, 5.216, 17.842], [7.098, 8.278, 18.074], [5.186, 1.382, 22.892], [7.384, 3.13, 23.986], [2.243, 8.38, 23.823], [6.076, 6.634, 22.266], [9.387, 1.511, 16.795], [-0.306, 8.424, 20.639], [0.914, 10.126, 23.865], [3.2, 8.385, 22.0], [6.077, 3.131, 22.267], [1.1, 3.195, 19.965], [7.382, 6.624, 23.982], [6.754, 6.598, 20.134], [9.26, 6.724, 19.138], [-0.342, 4.777, 20.357], [2.164, 4.975, 20.151], [8.6, 4.88, 23.626], [2.971, 2.862, 18.436], [5.957, 6.454, 18.068], [2.239, 1.378, 23.812], [9.662, 3.122, 22.923], [7.298, 7.057, 14.72], [6.077, 10.132, 22.27], [7.624, 4.94, 21.888], [1.693, 6.65, 22.022], [7.382, 10.126, 23.992], [9.661, 6.627, 22.926], [9.66, 10.126, 22.934], [5.186, 8.382, 22.893], [-0.126, 4.875, 24.699], [3.167, 4.914, 21.946], [3.127, 1.35, 21.966], [5.756, 9.914, 18.204], [8.17, 4.933, 19.853], [4.976, 2.996, 18.896], [6.393, 10.595, 16.165], [8.599, 8.38, 23.635], [8.153, 8.411, 19.901], [2.241, 4.882, 23.811], [7.814, 3.373, 15.436], [8.898, 10.259, 19.442], [1.628, 10.091, 22.024], [5.394, 2.936, 16.869], [4.94, 4.916, 18.751], [0.092, 10.499, 16.639], [4.114, 10.144, 21.49], [-0.127, 1.38, 24.708], [8.034, 1.529, 19.848], [2.339, 8.324, 20.103], [9.88, 5.32, 16.273], [4.542, 7.957, 18.017], [0.912, 3.127, 23.859], [-0.128, 8.374, 24.706], [6.42, 9.739, 20.202], [0.423, 10.384, 20.304], [1.27, 7.032, 18.178], [6.639, 3.288, 20.309], [1.736, 3.187, 22.012], [6.551, 1.875, 15.221], [5.753, 8.547, 12.919], [8.654, 5.546, 14.157], [0.302, 2.435, 11.813], [1.743, 1.475, 16.369], [2.797, 1.345, 14.592], [5.22, 5.991, 16.033], [0.619, 1.249, 13.365], [2.627, 3.932, 15.979], [-0.144, 7.193, 12.798], [7.346, 1.222, 13.466], [-0.482, 6.947, 17.271], [4.532, 4.208, 15.563], [7.822, 9.223, 15.18], [5.343, 7.137, 14.258], [9.484, 8.755, 16.874], [8.621, 3.169, 18.849], [2.015, 1.338, 20.27], [1.554, 6.835, 14.657], [6.322, 1.337, 18.689]]}, "run_times": ["melt and quench of 2 cells with the learned potential PET-MAD, 64 runs (164 atoms): 2,399 to 5,592 s each on 4 vCPUs (AMD EPYC, Intel Xeon).", "r²SCAN relaxation, 123 runs (164 atoms): 128 to 1,615 s each on 16 vCPUs (AMD EPYC, Intel Xeon).", "HSE06 single point, 4 runs (164 atoms): 412 to 1,012 s each on 16 vCPUs (AMD EPYC, Intel Xeon)."]}